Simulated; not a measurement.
{"formula": "Cd3PI2Br", "space_group": "Pm", "property": "band gap", "method": {"name": "HSE06, without phonons or spin–orbit coupling, but for the values that name the coupling", "program": "dft", "known_error": "In our tests on 150 semiconductors to which it gave 1 to 4 eV, HSE06 missed the measured gap by 0.3 eV on average, and was up to about 1 eV too narrow in ionic ones."}, "notes": ["The change that spin–orbit coupling makes to the gap is from HSE06 made self-consistent with it.", "In our tests on 16 gaps under 4 eV, HSE06 with the coupling was 0.2 eV narrower than measured on average, and it can be 1 eV narrower in an ionic crystal."], "structure": {"cell": {"a": 7.127, "b": 4.41, "c": 7.592, "beta": 90.94}, "sites": [["Cd", "1a", 0, 0, 0], ["Cd", "1a", 0.4608, 0, 0.7373], ["Cd", "1b", 0.017, 0.5, 0.5807], ["P", "1a", 0.1155, 0, 0.6958], ["I", "1a", 0.6182, 0, 0.0803], ["I", "1b", 0.1465, 0.5, 0.2116], ["Br", "1b", 0.6207, 0.5, 0.5719]], "relaxed_in": "r²SCAN+rVV10", "starting_structure": "a calculated one, made by putting other elements into a structure from the Materials Project or the Crystallography Open Database and relaxing it with the learned potential PET-OMat"}, "values": {"band_gap_eV": 2.19, "gap_type": "direct", "valence_top_at": "Γ", "conduction_bottom_at": "Γ", "least_direct_gap_eV": 2.19, "band_gap_with_spin_orbit_eV": 2.12, "least_direct_gap_with_spin_orbit_eV": 2.12}, "ground_state": {"method": "r²SCAN+rVV10", "program": "dft", "energy_above_hull_meV_per_atom": 32, "band_gap_eV": 1.68, "band_gap_with_spin_orbit_eV": 1.64, "magnetic_order": "none"}, "run_times": {"this_property": ["HSE06 single point with band energies (7 atoms, 48 k-points, bands at 2 k-points): 16 s on 16 vCPUs (AMD EPYC).", "HSE06 single point (7 atoms, 18 k-points): 14 s on 16 vCPUs (Intel Xeon).", "HSE06+SOC single point (7 atoms, 18 k-points): 2.5 min on 16 vCPUs (Intel Xeon).", "Together these used 48 vCPU-minutes."]}}